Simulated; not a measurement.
{"subject": "Diffusion of one Au adatom on monolayer WSe₂ under 1.5% of biaxial tension", "series": ["Adatoms on monolayer WSe₂ under 1.5% of biaxial tension, in which the adatom changes", "Au adatoms on monolayer WSe₂, under strain, in which the biaxial strain changes"], "substrate": "The cell has W₁₆Se₃₂ and one adatom, in 13.40 × 13.40 Å at 60°, and is 18.8 Å high. The sheet is free-standing, with no atom held, and its unstrained r²SCAN+rVV10 lattice constant is 3.299 Å. The clean slab was relaxed in each semilocal method, also from one random shake, which found nothing lower by over 0.02 eV.", "method": {"r²SCAN+rVV10": "Plane-wave PAW in the DFT code, with a cutoff of 450 eV (the middle of a smooth one), 2 × 2 k-points centred on Γ, Gaussian smearing of 0.01 eV extrapolated to zero, and a dipole correction. Spin is collinear, with a free moment. Each site and saddle is converged to 0.03 eV/Å on DFT's own forces, and each saddle's DFT curvature along its path is negative or nearly zero, unless a doubt says otherwise. Forces had an SCF tolerance of 1e-6 eV an atom, which is looser than the default. Each energy had the default, and the program's search for lower electronic states.", "rev-vdW-DF2": "Converged in the same way at its own lattice constant (+0.2%), with a cutoff of 420 eV. r²SCAN+rVV10's points didn't give its barriers, so it had a search of its own, from those paths.", "PBEsol": "Converged in the same way at its own lattice constant (-0.9%), with a cutoff of 420 eV. r²SCAN+rVV10's points didn't give its barriers, so it had a search of its own, from those paths.", "HSE06+D3(BJ)": "Single points on r²SCAN+rVV10's structures, at 420 eV, with the search for lower electronic states. D3 has its published weights, under which its coefficients can jump along a path, so the barriers are HSE06's without it. Only each route's highest saddle was repeated.", "search": "The learned potential PET-MAD-S v1.6.0, corrected to this case's 17 r²SCAN+rVV10 points, proposed the structures. From 7 unlike places it found 1 site and traced 2 paths between sites. Exchange with the surface's atoms isn't covered. Every energy here is DFT's, but which sites a saddle joins, and the stability of each point in other directions, rest on that corrected potential.", "left_out": "The energies have no zero-point or thermal part, and no spin–orbit coupling. The cell is neutral, and the surface has no defects but those named."}, "known_errors": ["Against 87 measured barriers on flat faces, mostly of metals, r²SCAN+rVV10's median error is 26% (0.08 eV), more often too high than too low, which misses our mark of 20%. Between cases that share an adatom or a substrate and differ by over 0.1 eV, it has the right order in 169 of 186 pairs, with a mean error of 47% of the mean difference. The measurements have errors too, and those of different laboratories sometimes differ severalfold. Only 9 of them aren't on metals (Ge(001), Si(001), TiO2(110), graphene), and there the median error is 31% (0.09 eV), or 26% in PBEsol.", "Against 26 measured adsorption energies of metal atoms, nearly all on metals, r²SCAN+rVV10's median error is 26% (0.53 eV; always guessing the measured median gives 15%), and it binds too strongly in 21. That misses our mark of 10%.", "A harder search from other starts, begun on another potential, was made for 10 random cases of this sort. It changed 1 of 8 barriers by over 0.03 eV (+0.03 eV), and 1 more had a value in only one of the searches. Rearranged structures are only met by chance, and it met one over 0.1 eV below the usual search's lowest in none of those cases. In one its lowest site was 0.4 eV (15%) higher.", "In 5 random cases on sheets, a wider cell changed barriers by a mean of 0.01 eV (2% of their mean size) and at most 0.02 eV, and adsorption energies by a mean of 0.03 eV (1% of their mean size) and at most 0.08 eV. In 1 case the larger cell gave no barrier."], "meanings": "An adsorption energy is from the clean slab and the free atom, and is negative where the atom binds. A barrier for hopping is the highest saddle on the lowest route that was found from the adatom's lowest site to a copy of it, less that site's energy. A structure counts as rearranged, and not as a site, if an atom of the slab has left its place, or if the adatom lies over 2 Å below where it would touch the slab from above (by covalent radii).", "energies_eV": {"barrier for hopping, in the easiest direction": {"r²SCAN+rVV10": 0.016, "rev-vdW-DF2": 0.047, "PBEsol": 0.102, "HSE06": 0.006}, "adsorption energy": {"r²SCAN+rVV10": -0.959, "rev-vdW-DF2": -0.873, "PBEsol": -1.025, "HSE06+D3(BJ)": -0.937}}, "agreement_between_methods": ["The barrier for hopping spans 0.096 eV among these 4 methods, or 225% of their mean size.", "The adsorption energy spans 0.152 eV among these 4 methods, or 16% of their mean size.", "They agree on the sign of each energy that more than one of them gives."], "rates_per_second": {"about": "At 25, 100, 250 and 400 °C, for crossing one copy of that saddle from the site that its barrier counts from, by transition-state theory with no tunnelling or recrossing. The prefactors haven't been checked against measurements, and an error of 0.1 eV in a barrier changes a rate 49-fold at 25 °C and 5.6-fold at 400 °C.", "hopping, in the easiest direction": {"prefactor": "6.2e12, 7.8e12, 1.1e13, 1.4e13 (assumed to be kT/h, so these rates may be tenfold off or more)", "note": "The barrier is under 3 kT from 25 °C in r²SCAN+rVV10, rev-vdW-DF2 and HSE06, and from 250 °C in PBEsol. The motion is then no longer by separate hops, and the rate is only a scale.", "r²SCAN+rVV10": "3.3e12, 4.7e12, 7.6e12, 1.1e13", "rev-vdW-DF2": "1.0e12, 1.8e12, 3.8e12, 6.2e12", "PBEsol": "1.2e11, 3.3e11, 1.1e12, 2.4e12", "HSE06": "4.9e12, 6.5e12, 9.5e12, 1.3e13", "fastest_over_slowest": "42, 20, 8.4, 5.2"}}, "routes_in_r²SCAN+rVV10": {"barrier for hopping, in the easiest direction": "Routes of this height span the whole plane. On the corrected potential one of them has 2 moves, of 1.3 and 2.0 Å, and advances by (-1.7, -2.9) Å."}, "sites_and_saddles_in_r²SCAN+rVV10": {"lowest site": {"place": "0.8 Å from a hexagon's centre", "nearest_neighbours_A": "1 Se at 2.52", "height_over_the_clean_slab's_outermost_atom_A": 2.23, "most_displaced_atom_of_the_slab": "Se, by 0.03 Å", "adatom's_Bader_charge_e": -0.13, "adatom's_Hirshfeld_moment_muB": 0.61, "cell's_moment_muB": 1.0, "highest_filled_and_lowest_empty_level_at_the_sampled_k_points_from_the_vacuum_eV": {"r²SCAN+rVV10": [-5.14, -4.42], "HSE06+D3(BJ)": [-5.08, -4.08]}, "atoms_around_the_adatom_A": "Au 0.00 0.00 0.00; Se -0.98 -0.57 -2.25; Se 0.68 2.32 -2.22; Se 2.36 -0.58 -2.22; Se -2.67 2.32 -2.23; Se 0.68 -3.48 -2.23; W -0.99 1.36 -3.88; W 0.69 -1.55 -3.88"}, "saddle of the hop": {"energy_over_the_lowest_site_eV": 0.016, "place": "0.5 Å from a bond's middle", "nearest_neighbours_A": "1 Se at 2.47", "height_over_the_clean_slab's_outermost_atom_A": 2.37, "most_displaced_atom_of_the_slab": "Se, by 0.05 Å", "adatom's_Bader_charge_e": -0.16, "adatom's_Hirshfeld_moment_muB": 0.66, "cell's_moment_muB": 1.0, "highest_filled_and_lowest_empty_level_at_the_sampled_k_points_from_the_vacuum_eV": {"r²SCAN+rVV10": [-5.13, -4.31], "HSE06+D3(BJ)": [-5.06, -3.97]}, "adatom's_rough_share_of_the_motion_along_the_path": 0.98, "atoms_around_the_adatom_A": "Au 0.00 0.00 0.00; Se 0.00 -0.51 -2.42; Se -1.67 2.39 -2.37; Se 1.67 2.39 -2.37; Se -3.35 -0.51 -2.37; Se 3.35 -0.51 -2.37"}}, "in_the_other_searches": {"rev-vdW-DF2": {"lowest site": {"place": "a hexagon's centre", "nearest_neighbours_A": "1 Se at 2.85, 1 Se at 2.88, 1 Se at 2.90", "size_of_the_adatom's_moment_muB": 0.5}, "saddle of the easiest hop": {"place": "0.4 Å from the site above Se", "nearest_neighbours_A": "1 Se at 2.51", "size_of_the_adatom's_moment_muB": 0.6}}, "PBEsol": {"lowest site": {"place": "a hexagon's centre", "nearest_neighbours_A": "3 Se at 2.78", "size_of_the_adatom's_moment_muB": 0.48}, "saddle of the easiest hop": {"place": "0.3 Å from a bond's middle", "nearest_neighbours_A": "1 Se at 2.52", "size_of_the_adatom's_moment_muB": 0.56}}}, "clean_surface": {"band_edges_on_a_Γ_centred_3x3_mesh_from_the_vacuum_eV": {"r²SCAN+rVV10": [-5.41, -3.9], "HSE06+D3(BJ)": [-5.54, -3.71]}, "the_same_at_the_k_points_of_the_adatom's_runs,_which_can_miss_the_edges": {"r²SCAN+rVV10": [-5.55, -3.66], "HSE06+D3(BJ)": [-5.73, -3.45]}}, "free_atom": {"moment_muB": {"r²SCAN+rVV10": 1.0, "rev-vdW-DF2": 1.0, "PBEsol": 1.0, "HSE06+D3(BJ)": 1.0}}, "run_times": ["r²SCAN+rVV10 scan of a sheet's lattice constant in the DFT code (3 atoms): 15 s on 8 vCPUs (AMD EPYC).", "r²SCAN+rVV10 relaxation of a clean slab (48 atoms): 191 s on 16 vCPUs (AMD EPYC).", "search for sites and paths on the learned potential PET-MAD-S v1.6.0 (49 atoms): 34 s on 8 vCPUs (Intel Xeon).", "r²SCAN+rVV10 single points that steer the search in the DFT code, 4 runs (49 atoms): 11 to 17 s each on one H100.", "search for sites and paths on the learned potential PET-MAD-S v1.6.0, corrected to the DFT points so far, 11 runs (49 atoms): 65 to 157 s each on 8 vCPUs (AMD EPYC, Intel Xeon).", "r²SCAN+rVV10 points that settle a minimum, and its search for lower states, in the DFT code, 2 runs (49 atoms): 23 to 41 s each on one H100.", "r²SCAN+rVV10 points that settle a saddle, and its search for lower states, in the DFT code, 2 runs (49 atoms): 29 to 46 s each on one H100.", "r²SCAN+rVV10 single point of a clean slab, with the search for lower states, in the DFT code (48 atoms): 185 s on 16 vCPUs (AMD EPYC).", "r²SCAN+rVV10 states of a free atom in the DFT code (1 atoms): 21 s on 8 vCPUs (AMD EPYC).", "r²SCAN+rVV10 single point of a clean slab, for its band edges, in the DFT code (48 atoms): 9 s on one H200.", "r²SCAN+rVV10 single points for the adatom's vibrations in the DFT code, 2 runs (49 atoms): 25 to 26 s each on one H100.", "rev-vdW-DF2 scan of a sheet's lattice constant in the DFT code (3 atoms): 22 s on 8 vCPUs (AMD EPYC).", "rev-vdW-DF2 relaxation of a clean slab, 2 runs (48 atoms): 12 to 68 s each on 16 vCPUs (AMD EPYC).", "rev-vdW-DF2 single point of a clean slab, with the search for lower states, in the DFT code (48 atoms): 46 s on 16 vCPUs (AMD EPYC).", "rev-vdW-DF2 states of a free atom in the DFT code (1 atoms): 17 s on 8 vCPUs (AMD EPYC).", "rev-vdW-DF2 points that settle a minimum, and its search for lower states, in the DFT code (49 atoms): 43 s on one H100.", "rev-vdW-DF2 points that settle a saddle, and its search for lower states, in the DFT code, 2 runs (49 atoms): 40 to 43 s each on one H100.", "rev-vdW-DF2 single points that steer the search in the DFT code (49 atoms): 18 s on one H100.", "PBEsol scan of a sheet's lattice constant in the DFT code (3 atoms): 18 s on 8 vCPUs (AMD EPYC).", "PBEsol relaxation of a clean slab, 2 runs (48 atoms): 9 to 96 s each on 16 vCPUs (AMD EPYC).", "PBEsol single point of a clean slab, with the search for lower states, in the DFT code (48 atoms): 49 s on 16 vCPUs (AMD EPYC).", "PBEsol states of a free atom in the DFT code (1 atoms): 10 s on 8 vCPUs (AMD EPYC).", "PBEsol points that settle a minimum, and its search for lower states, in the DFT code (49 atoms): 33 s on one H100.", "PBEsol points that settle a saddle, and its search for lower states, in the DFT code, 5 runs (49 atoms): 24 to 71 s each on one H100.", "PBEsol single points that steer the search in the DFT code (49 atoms): 13 s on one H100.", "HSE06+D3(BJ) single point of a clean slab, with the search for lower states, in the DFT code (48 atoms): 47 s on one H200.", "HSE06+D3(BJ) states of a free atom in the DFT code (1 atoms): 19 s on 8 vCPUs (AMD EPYC).", "HSE06+D3(BJ) single point of a clean slab, for its band edges, in the DFT code (48 atoms): 10 s on one H200.", "HSE06+D3(BJ) single points, with the search for lower states, in the DFT code (49 atoms): 55 s on one H100."]}